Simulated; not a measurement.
{"series": "Single impacts of Ar at 50 eV on α-cristobalite SiO₂(101) with 2.4 OSiMe₃ and 2.4 OH per nm², along the normal", "what_changes": "the aim", "about": "These values are gathered from the members' own records, and the series may have further members that aren't given here. A pair of members is compared in the methods that have both. The methods disagree on it if two put it in opposite orders, each by more than any stated margin, and it's otherwise too close to tell if one is within that margin. Signs are counted likewise. A percentage is null where the mean size is within the margin. Agreement between methods doesn't show that they're right.", "quantities": [{"quantity": "the share of its energy that the projectile takes away, in %", "methods_and_checks": ["Each value is from one trajectory of a neutral atom into a slab at rest, by Born–Oppenheimer dynamics in VASP in the functional that is named. It hasn't been checked against measurements. The periodic cells are small, which can change what leaves and the damage. Such cells were tested against much larger ones with Ar, on a learned potential. Where either cell lost an atom off its top, both lost as many in about 70%. The counts of broken bonds differed by 28% of their mean. Bonds are judged by distance."], "members": [{"member": "a point 0.1 Å from the highest Si atom", "note": "In r²SCAN: The Ar is reflected, and keeps 1.73 eV (3.5% of its energy). Knocked off the top: CH₃ and CH₃. Once relaxed, atoms of the slab that have moved by over 1 Å: 2 Si, 6 C, 1 O and 23 H (the deepest began 2.0 Å beneath the host's top), of which 7 took a like atom's place (7 with no change of bonds, as when a group turns). The furthest move is 4.07 Å. Bonds between its remaining atoms that are broken: 1 Si–O, 1 O–H and 1 Si–C. New ones: 1 Si–C, 1 Si–O and 1 O–H (0.99 to 1.84 Å). Its own record lists a doubt.", "r²SCAN": 3.5}, {"member": "point 1 of an evenly scattered sequence", "note": "In r²SCAN: The Ar hasn't left by the end, when it's 4.5 Å beneath the host's top, with 0.1 eV of kinetic energy. Nothing leaves within 435 fs. The impact reaches the slab's back, so the slab wasn't relaxed. Its own record lists a doubt.", "r²SCAN": 0.0}]}, {"quantity": "the projectile's greatest depth beneath the host's highest atom, in Å", "methods_and_checks": ["Each value is from one trajectory of a neutral atom into a slab at rest, by Born–Oppenheimer dynamics in VASP in the functional that is named. It hasn't been checked against measurements."], "members": [{"member": "a point 0.1 Å from the highest Si atom", "note": "Its own record lists a doubt.", "r²SCAN": -1.04}, {"member": "point 1 of an evenly scattered sequence", "note": "Its own record lists a doubt.", "r²SCAN": 5.52}]}, {"quantity": "the greatest kinetic energy of any of the slab's atoms, in eV", "methods_and_checks": ["Each value is from one trajectory of a neutral atom into a slab at rest, by Born–Oppenheimer dynamics in VASP in the functional that is named. It hasn't been checked against measurements."], "members": [{"member": "a point 0.1 Å from the highest Si atom", "note": "Its own record lists a doubt.", "r²SCAN": 12.61}, {"member": "point 1 of an evenly scattered sequence", "note": "Its own record lists a doubt.", "r²SCAN": 14.44}]}, {"quantity": "the potential energy at the step with the greatest force on the projectile, in eV", "methods_and_checks": ["Single points in VASP on structures from one r²SCAN trajectory for each member, counted from the slab at rest and the projectile far away. All the methods share those structures, and what an impact leaves is partly chance, so their agreement doesn't make a jump between members a trend. No such energy has been checked against a measurement."], "members": [{"member": "a point 0.1 Å from the highest Si atom", "note": "Its own record lists a doubt.", "r²SCAN": 23.31, "r²SCAN+rVV10": 23.16, "PBEsol": 22.48, "RPBE": 23.95}, {"member": "point 1 of an evenly scattered sequence", "note": "Its own record lists a doubt.", "r²SCAN": 24.61, "r²SCAN+rVV10": 24.38, "PBEsol": 23.47, "RPBE": 25.42}], "agreement": {"margin": 0.2, "all methods": {"on_each_member's_sign": {"agree": 2, "disagree": 0}, "on_each_pair's_order": {"agree": 1, "disagree": 0}}, "r²SCAN+rVV10 against r²SCAN": {"on_each_member's_sign": {"agree": 2, "disagree": 0}, "on_each_pair's_order": {"agree": 1, "disagree": 0}, "mean_difference": -0.19, "mean_absolute_difference_as_percent_of_the_mean_size": 0.8, "mean_absolute_difference_in_changes_between_members_as_percent_of_their_mean_size": 6.2}, "PBEsol against r²SCAN": {"on_each_member's_sign": {"agree": 2, "disagree": 0}, "on_each_pair's_order": {"agree": 1, "disagree": 0}, "mean_difference": -0.985, "mean_absolute_difference_as_percent_of_the_mean_size": 4.1, "mean_absolute_difference_in_changes_between_members_as_percent_of_their_mean_size": 23.8}, "RPBE against r²SCAN": {"on_each_member's_sign": {"agree": 2, "disagree": 0}, "on_each_pair's_order": {"agree": 1, "disagree": 0}, "mean_difference": 0.725, "mean_absolute_difference_as_percent_of_the_mean_size": 3.0, "mean_absolute_difference_in_changes_between_members_as_percent_of_their_mean_size": 13.1}}}]}